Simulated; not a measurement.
{"formula": "AgMgF4", "space_group": "P2_1/c", "property": "magnetic ordering temperature, exchange couplings and magnons", "method": {"name": "r²SCAN fit to collinear orders' energies, with a classical Monte Carlo", "program": "The DFT code and UppASD 6.0.2", "known_error": "Our tests had too few crystals with such spins to give its error."}, "notes": ["These values belong to the calculated collinear order, which may well not be the real one, and another order would have others.", "The couplings are from the energies of collinear orders, with the relaxed crystal held. 21 runs were made, in cells of up to 24 atoms. The k-meshes have 32 to 64 points.", "The model leaves out anisotropy, which can hold a collinear order against a small gain.", "The Curie–Weiss temperature is much rougher than an ordering temperature, and can have the wrong sign where couplings compete.", "A coupling's neighbours are the number of such pairs that an atom of its first site has, on average.", "With the same couplings, quantum spins S would have mean-field and Curie–Weiss temperatures (S + 1)/S times as large as these classical ones.", "The remaining notes are on the crystal's structure and ground state.", "r²SCAN can choose the wrong magnetic order, or give one to a crystal that really has none."], "caution": "Some of these results are doubtful; see the notes after them.", "values": {"neel_temperature_K": null, "mean_field_temperature_K": null, "curie_weiss_temperature_K": 0.12, "model_keeps_the_order": false, "magnon_bandwidth_meV": null, "mean_spins_with_what_they_induce_μB": {"Ag": 1.0}, "chief_couplings": [{"pair": "Ag–Ag", "distance_Å": 3.75, "neighbours": 4, "spins": "half opposed", "J_meV": 0.19}, {"pair": "Ag–Ag", "distance_Å": 4.87, "neighbours": 2, "spins": "opposed", "J_meV": 0.05}, {"pair": "Ag–Ag", "distance_Å": 5.63, "neighbours": 2, "spins": "opposed", "J_meV": -0.2}, {"pair": "Ag–Ag", "distance_Å": 5.71, "neighbours": 2, "spins": "parallel", "J_meV": 0.03}, {"pair": "Ag–Ag", "distance_Å": 6.05, "neighbours": 4, "spins": "half opposed", "J_meV": 0.07}, {"pair": "Ag–Ag", "distance_Å": 6.78, "neighbours": 2, "spins": "opposed", "J_meV": -0.15}, {"pair": "Ag–Ag", "distance_Å": 7.5, "neighbours": 2, "spins": "opposed", "J_meV": -0.23}]}, "structure": {"cell": {"a": 5.632, "b": 4.866, "c": 5.714, "beta": 106.59}, "sites": [["Ag", "2a", 0, 0, 0], ["Mg", "2d", 0.5, 0, 0.5], ["F", "4e", 0.1706, 0.1674, 0.4043], ["F", "4e", 0.3703, 0.7047, 0.6823]], "relaxed_in": "r²SCAN", "starting_structure": "a calculated one from the Alexandria database"}, "ground_state": {"method": "r²SCAN", "program": "dft", "energy_above_hull_meV_per_atom": 41, "magnetic_order": "antiferromagnetic"}, "notes_on_the_results": {"notes": ["They are fitted to E = −Σ J e·e over pairs of unit vectors, so a positive J favours parallel spins. There are 8 couplings, out to 7.5 Å, which take in those of longer bonds. Of the couplings, 1 is too small to tell from none, and taken as none. The fit has no separate term for 3 bonds within that reach, the shortest at 7.42 Å, so their couplings are either missing or taken in by others. The fit misses the energies by 0.02 meV per spin, where those energies span 1.6 meV per spin. Divalent silver is like divalent copper, for which KCuF₃ came out over four times too warm, and it has hardly been tested here.", "All of one atom's couplings add up to: Ag +1.13 meV. In such a sum each counts as positive where it favours this order. In the model, parallel spins lie 0.55 meV per spin above this order, with the structure held.", "Cooled in UppASD, the model ends in a spiral or canted state, 0.04 meV per spin below this order. That gain is 7.0% of the cooled state's energy. In that state the Ag–Ag pairs at 3.75 Å that are opposed in this order have a mean cosine of +0.34, and the Ag–Ag pairs at 3.75 Å that are parallel in this order have a mean cosine of +0.34.", "In a classical Monte Carlo (UppASD) the cooled state orders at 2.9 K, against 4.7 K in mean field. Since that state isn't the collinear order that was calculated, neither of its temperatures is given as a value.", "The remaining notes are on the crystal's structure and ground state.", "Without a U, the gap in r²SCAN of a compound with moments on an open d shell can be several times too narrow."]}, "run_times": {"this_property": ["r²SCAN single point, 15 runs (spin-polarised): from 14 s (12 atoms, 64 k-points) to 24 s (24 atoms, 32 k-points) on 4 vCPUs (AMD EPYC), summing to 5.0 min.", "r²SCAN single point, 6 runs (24 atoms, 32 k-points, spin-polarised): 7 to 13 s each on 16 vCPUs (AMD EPYC), summing to 59 s.", "UppASD, classical Heisenberg Monte Carlo temperature scan with the model's ground state (4 spins and 36 couplings per cell, supercells of some thousands of spins): 28 s on 16 vCPUs (AMD EPYC).", "Together these used 43 vCPU-minutes."]}}